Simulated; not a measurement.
{"molecule": "MoCp2H", "what": "The cross section and rate for the ionisation of bis(cyclopentadienyl)hydridomolybdenum by electrons, with its polarisability, in the gas", "formula": "C10H11Mo", "ligands": {"Cp": "cyclopentadienyl"}, "about": "Each species is calculated as one molecule in vacuum, in its lowest form found. Molecules are chosen to fill series, and some have never been made.", "series": ["The ions of MCp2H, in the gas", "The ions of MoHX2, in the gas", "The ions of MoCp2X, in the gas", "The ions of MoCpₙH, in the gas", "The ions of MoCp₃₋ₙHₙ, in the gas", "The ions of MoCp2Hₙ, in the gas"], "method": {"structure": "The lowest form found of the neutral, a doublet, from starts that the learned potential OrbMol-v2 proposed. It was relaxed in ωB97X-D3(BJ), in PySCF.", "cross_section": "The binary-encounter-Bethe (BEB) model of Kim and Rudd (Phys. Rev. A 50, 3954), a formula with no fitted constant, on the binding and kinetic energies of Hartree–Fock orbitals from PySCF 2.15.1. Those are in def2-TZVP. The level with the largest share (96%) of the orbital that ωB97X-D3(BJ)'s ion lacks is moved to ωB97M-V's vertical ionisation energy, as is any that lies above that, and the others keep Hartree–Fock's energies, which are often too deep. The rates depend strongly on those levels, so they're rougher than the peak. It's the total over all the ions that a collision gives, but leaves out excitation followed by autoionisation. Orbitals of like energies are listed together. Atoms beyond Ne have that basis uncontracted, and SBKJC core potentials, after Huo and Kim (Chem. Phys. Lett. 319, 576). Ionisation from those cores is left out.", "on_G₀W₀'s_levels": "The same sum, on ωB97X-D3(BJ)'s orbitals in that basis, with their binding energies from PySCF's G₀W₀ (density-fitted, by analytic continuation), and with no level moved. Each estimates a band of the photoelectron spectrum, without spin–orbit coupling, though beyond about 20 eV a real band often breaks up into satellites. Levels that DFT puts deeper than 40 eV only keep DFT's energies, and are marked so. A level's make-up is Löwdin's, in the free atoms' orbitals. Each spin has levels of its own, which only roughly stand for the ion's multiplets.", "dipole_and_polarisability": "ωB97M-V without its VV10 term, in PySCF, with all electrons in x2c-TZVPPall and diffuse functions. The polarisability is the electronic part alone, from the dipole in small static fields."}, "checks_against_measurements": ["On 1 measured peak cross section of a transition metal's compound, BEB on Hartree–Fock's levels is off by 0.30 Å² (2.0%), but that is too few to judge. BEB on G₀W₀'s levels is off by 9.7%.", "The rates, and the cross sections away from the peak, aren't checked.", "On 23 measured first photoelectron bands of transition metals' compounds (mostly closed shells), G₀W₀ is off by a mean of 0.25 eV (2.6%) and at most 0.7 eV, which passes the limit of 5% that was set beforehand. Their deeper levels aren't checked.", "On 16 measured polarisabilities (of hydrides, halides, three metallocenes and OsO4), ωB97M-V is off by a mean of 0.31 Å³ (3.6%), which passes the limit of 6% that was set beforehand, as do its trends. It had no case like this one, so this counts as unchecked."], "vertical_ionisation_energy_eV": {"ωB97M-V": 6.17, "PBE0-D3(BJ)": 6.12, "r²SCAN-D4": 6.15, "B2GP-PLYP-D3(BJ)": 6.22}, "Hartree–Fock_orbitals_[binding_eV,kinetic_eV,electrons]": [[7.0, 42.7, 1, "moved to the ionisation energy"], [7.7, 42.2, 1], [8.7, 42.5, 1], [9.2, 32.6, 3], [9.4, 39.0, 1], [10.0, 33.3, 3], [10.2, 33.3, 1], [10.4, 27.0, 1], [10.5, 24.2, 1], [13.5, 29.0, 2], [14.4, 36.5, 8], [15.3, 33.0, 8], [15.4, 27.2, 2], [19.3, 26.3, 3], [19.6, 25.8, 1], [20.2, 35.6, 8], [26.3, 41.3, 8], [31.5, 40.5, 2], [32.2, 37.6, 2], [47.8, 50.5, 1], [49.3, 49.1, 3], [50.9, 49.2, 2], [80.8, 32.7, 2], [305.8, 435.9, 20]], "BEB_cross_section_Å²": {"8 eV": 0.337, "10 eV": 1.19, "12 eV": 3.12, "15 eV": 6.0, "20 eV": 11.6, "30 eV": 19.8, "50 eV": 26.4, "70 eV": 27.7, "100 eV": 26.8, "200 eV": 21.1, "500 eV": 12.4, "1000 eV": 7.48}, "its_peak": {"eV": 72, "Å²": 27.7}, "BEB_rate_coefficient_for_Maxwellian_electrons_m³_per_s": {"kT = 2 eV": {"value": 1.8e-15, "with_the_methods'_highest_and_lowest_ionisation_energies": [1.7e-15, 1.8e-15]}, "kT = 3 eV": {"value": 9.7e-15, "with_the_methods'_highest_and_lowest_ionisation_energies": [9.6e-15, 9.7e-15]}, "kT = 5 eV": {"value": 4.8e-14, "with_the_methods'_highest_and_lowest_ionisation_energies": [4.8e-14, 4.8e-14]}, "kT = 10 eV": {"value": 2.1e-13, "with_the_methods'_highest_and_lowest_ionisation_energies": [2.1e-13, 2.1e-13]}}, "on_G₀W₀'s_levels": {"G₀W₀_levels_[binding_eV,kinetic_eV,electrons,make-up]": [[6.0, 43.1, 1, "72% Mo 4d, 26% C 2p"], [6.4, 43.6, 1, "73% Mo 4d, 25% C 2p"], [6.8, 47.6, 1, "83% Mo 4d"], [8.8, 32.5, 2, "90% C 2p"], [8.9, 33.8, 2, "80% C 2p"], [9.6, 27.2, 2, "50% H 1s, 29% Mo 4d"], [9.7, 35.9, 3, "72% C 2p, 25% Mo 4d"], [9.8, 35.9, 1, "71% C 2p, 25% Mo 4d"], [12.3, 30.1, 2, "92% C 2p"], [13.1, 37.0, 8, "78% C 2p"], [13.7, 25.5, 2, "85% C 2p"], [13.8, 34.3, 8, "68% C 2p, 26% H 1s"], [17.5, 26.7, 4, "54% C 2p, 30% H 1s"], [17.9, 36.4, 8, "48% C 2p, 25% C 2s"], [22.5, 42.2, 8, "54% C 2s, 29% C 2p"], [26.8, 39.7, 4, "61% C 2s, 24% C 2p"], [43.5, 49.9, 2, "98% Mo 4p", "DFT's"], [44.4, 49.4, 3, "96% Mo 4p", "DFT's"], [45.3, 48.8, 1, "94% Mo 4p", "DFT's"], [71.3, 33.0, 2, "94% Mo 4s", "DFT's"], [279.9, 435.4, 20, "99% C 1s", "DFT's"]], "BEB_cross_section_Å²": {"8 eV": 0.745, "10 eV": 2.15, "12 eV": 4.42, "15 eV": 8.38, "20 eV": 15.1, "30 eV": 24.4, "50 eV": 31.3, "70 eV": 32.4, "100 eV": 31.0, "200 eV": 24.1, "500 eV": 14.0, "1000 eV": 8.43}, "its_peak": {"eV": 68, "Å²": 32.4}, "BEB_rate_coefficient_for_Maxwellian_electrons_m³_per_s": {"kT = 2 eV": 2.8e-15, "kT = 3 eV": 1.4e-14, "kT = 5 eV": 6.4e-14, "kT = 10 eV": 2.7e-13}, "agreement": "Its first level, at 6.02 eV, is 2% below ωB97M-V's vertical ionisation energy. Its peak is 17% above that on Hartree–Fock's levels, and its rate at kT = 3 eV is 44% above theirs."}, "in_ωB97M-V": {"dipole_moment_D": 0.92, "mean_polarisability_Å³": 20.8}, "atoms_in_ωB97X-D3(BJ)_Å": "Mo 0.000 0.000 0.000; C 0.704 0.961 1.879; C 1.646 1.355 0.874; C 2.300 0.184 0.408; C 1.788 -0.940 1.109; C 0.792 -0.468 2.025; H 0.081 1.631 2.469; H 1.832 2.370 0.524; H 3.064 0.151 -0.367; H 2.104 -1.973 0.974; H 0.249 -1.075 2.748; C -2.044 -0.821 0.310; C -1.604 -1.360 -0.941; C -1.422 -0.277 -1.842; C -1.747 0.935 -1.176; C -2.134 0.608 0.164; H -2.323 -1.395 1.192; H -1.437 -2.412 -1.169; H -1.079 -0.361 -2.871; H -1.711 1.931 -1.614; H -2.494 1.310 0.915; H 0.876 -0.091 -1.429", "run_times": ["ωB97X-D3(BJ) relaxations of a neutral species, with its vibrations, and its single points in four functionals and with spin–orbit coupling, and its ions at that structure, its Hartree–Fock orbitals and its dipole in small fields, in PySCF (22 atoms): 3,142 s on 16 vCPUs (Intel Xeon).", "ωB97X-D3(BJ) single points of a neutral and its cation, with the neutral's Hartree–Fock orbitals and G0W0 levels, in PySCF (22 atoms): 506 s on 16 vCPUs (Intel Xeon)."]}